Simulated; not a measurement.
{"formula": "Ho3CuSiSe7", "space_group": "P6_3", "property": "relaxed structure and formation energy", "method": {"name": "r²SCAN", "program": "our DFT code", "known_error": "On compounds of trivalent lanthanides with 4f in the core in our tests, it missed measured volumes by 1.5% and five formation enthalpies by 0.1 eV per atom on average. Its competing phases and elements may have used any of our builds. Put on one zero, their energies agreed within 0.13 meV per atom in nine of ten, but about one magnetic run in fifty ended in another state."}, "notes": ["A learned potential took the relaxation's first steps, and DFT finished it. No distortion of lower symmetry was looked for, except any that an order of spins or orbitals brings, so the crystal may be unstable against one.", "The hull is built from a list of measured and predicted phases of these elements, in the same method. Most of those were relaxed by a learned potential and then loosely by DFT, which in a few left the potential's cell as it was.", "A label such as Se1 counts that element's sites, in the structure's order.", "Our list of phases has no other structure of this formula, so none was compared.", "Ho is calculated as trivalent, with its 4f electrons held in the core, so their moment and levels are left out. Its PAW file is pslibrary's, regenerated with an added f projector that was set by agreement with VASP.", "Holding 4f in the core leaves false steps in formation energy from one lanthanide to the next. The energy above the hull mostly cancels these steps. A frozen 4f shell overstates the lanthanides' contraction. In our r²SCAN tests against measured cells, insulators' volumes were typically 2% too large with Pr or Nd and 1 to 2% too small with Dy to Tm, against 0.5% too large with Y, La or Lu.", "r²SCAN puts Cu's and Ag's filled d levels too high, so such a compound's gap is typically 0.6 to 1.1 eV too narrow, and can close."], "structure": {"cell": {"a": 10.226, "c": 6.039}, "sites": [["Ho", "6c", 0.1373, 0.357, 0], ["Cu", "2a", 0, 0, 0.4378], ["Si", "2b", "1/3", "2/3", 0.5903], ["Se", "2b", "1/3", "2/3", 0.2162], ["Se", "6c", 0.0996, 0.5762, 0.7439], ["Se", "6c", 0.1034, 0.2617, 0.4575]], "relaxed_in": "r²SCAN", "before_relaxation": {"source": "a calculated one from the Materials Project", "space_group": "P6_3", "cell": {"a": 10.306, "c": 6.033}, "sites": [["Ho", "6c", 0.1341, 0.3562, 0], ["Cu", "2a", 0, 0, 0.4482], ["Si", "2b", "1/3", "2/3", 0.5903], ["Se", "2b", "1/3", "2/3", 0.2126], ["Se", "6c", 0.0993, 0.5779, 0.745], ["Se", "6c", 0.101, 0.2624, 0.4651]]}}, "values": {"formation_energy_eV_per_atom": -1.524, "energy_above_hull_meV_per_atom": 8, "band_gap_eV": 1.98, "gap_is_direct": false, "least_direct_gap_eV": 2.14, "density_g_per_cm3": 6.92, "volume_Å3_per_atom": 22.78, "magnetic_order_without_4f_moments": "none", "dimensions_of_bonding": 3, "is_polar": true, "nearest_neighbours_Å": {"Si–Se": 2.26, "Cu–Se": 2.34, "Ho–Se": 2.84}, "neighbours": {"Ho": "8 Se at 2.84 to 3.39 Å and 1 Cu at 3.21 Å", "Cu": "3 Se at 2.34 Å, 2 Cu at 3.02 Å and 3 Ho at 3.21 Å [CuSe₃ trigonal plane]", "Si": "4 Se (1 at 2.26 and 3 at 2.28 Å) [SiSe₄ tetrahedron, angles 105 to 114°]", "Se1": "1 Si at 2.26 Å and 3 Ho at 3.07 Å", "Se2": "1 Si at 2.28 Å and 3 Ho (1 at 2.90, 1 at 2.98 and 1 at 3.19 Å)", "Se3": "1 Cu at 2.34 Å and 4 Ho (3 at 2.84 to 2.90 and 1 at 3.39 Å)"}, "shortest_distances_of_other_pairs_Å": {"Ho–Si": 3.72}, "lowest_mixture_of_other_formulas": [{"formula": "Ho2Se3", "space_group": "Fddd", "share_of_atoms": 0.625, "formation_energy_eV_per_atom": -2.196, "structure_is_from": "the Materials Project"}, {"formula": "Cu3SiSe4", "space_group": "I-42m", "share_of_atoms": 0.191, "formation_energy_eV_per_atom": -0.36, "structure_is_from": "OQMD"}, {"formula": "SiSe2", "space_group": "P2_1/c", "share_of_atoms": 0.17, "formation_energy_eV_per_atom": -0.526, "structure_is_by_analogy": true}, {"formula": "Cu4Si", "space_group": "P2_13", "share_of_atoms": 0.015, "formation_energy_eV_per_atom": -0.081, "structure_is_from": "our own calculations"}], "energy_above_that_mixture_meV_per_atom": 8}, "notes_on_the_results": {"notes": ["Through its 8 Se, Ho shares faces with 2 Ho, edges with 4 Ho, 1 Cu and 1 Si, and corners with 6 Ho, 2 Cu and 2 Si. Through its 3 Se, Cu shares edges with 3 Ho, and corners with 6 Ho. Through its 4 Se, Si shares edges with 3 Ho, and corners with 6 Ho.", "The formation energy is relative to hcp Ho (taken without spin, though weak 5d moments would lower that metal by about 20 meV per atom in r²SCAN with 4f frozen), fcc Cu, diamond Si and trigonal Se.", "The SiSe₂ in the mixture lies 9 meV per atom below a measured form, which is in space group Ibam (COD 2107125).", "The relaxed crystal is itself among the listed phases, one from the Materials Project, and the Materials Project or the COD lists a sample in its space group.", "No moments survive from a start with parallel spins.", "The band gap is indirect, from a point near k = (0, 0, 0.29) to K. The least direct gap lies at a point near k = (0, 0, 0.29). Here k is in the reciprocal axes of the conventional cell."]}, "run_times": {"relaxation_and_ground_state": ["The learned potential PET-OMat, first guess at the structure, which DFT may not use (24 atoms): 14 s on 4 vCPUs (AMD EPYC).", "Our DFT code, r²SCAN single point (24 atoms, 36 k-points, spin-polarised): 70 s on 4 vCPUs (AMD EPYC).", "Our DFT code, r²SCAN single point (24 atoms, 96 k-points): 18 s on 16 vCPUs (AMD EPYC).", "Our DFT code, r²SCAN relaxation (24 atoms, 36 k-points, 8 steps): 34 s on 16 vCPUs (AMD EPYC).", "Our DFT code, r²SCAN single point with band energies, 2 runs (24 atoms, 36 k-points): 17 s (bands at 12 k-points) and 28 s (bands at 37 k-points) on 16 vCPUs (AMD EPYC).", "Together these used 31 vCPU-minutes."]}}